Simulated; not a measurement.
{"formula": "WMn2P12", "space_group": "C2/c", "property": "effective masses", "method": {"name": "r²SCAN without spin–orbit coupling or phonons, as the bare bands' conductivity masses, averaged over each edge's carriers at 300 K", "program": "The DFT code and BoltzTraP2 26.3.1", "known_error": "We have no test on the edges of a gap that may lie between d levels, whose masses depend strongly on the functional."}, "notes": ["A carrier's mass is the harmonic mean over directions.", "The distance to the next band is the least at one k-point, among the states within 0.1 eV of the edge.", "Spin–orbit coupling on its heavy atoms can change the masses markedly.", "Coordinates of k are in the reciprocal axes of the conventional cell."], "caution": "Some of these results are doubtful; see the notes after them.", "structure": {"cell": {"a": 15.976, "b": 5.715, "c": 10.56, "beta": 115.95}, "sites": [["W", "4e", 0, 0.1957, 0.25], ["Mn", "8f", 0.1805, 0.3091, 0.0457], ["P", "8f", 0.0332, 0.4557, 0.9261], ["P", "8f", 0.0617, 0.1403, 0.6669], ["P", "8f", 0.1162, 0.0525, 0.5037], ["P", "8f", 0.1528, 0.3248, 0.241], ["P", "8f", 0.1783, 0.3239, 0.8366], ["P", "8f", 0.2271, 0.3233, 0.5752]], "relaxed_in": "r²SCAN", "starting_structure": "a calculated one from the Materials Project"}, "values": {"electron_mass_mₑ": 0.76, "electron_masses_by_direction_mₑ": {"along b": 0.47, "at 7° from the normal to the bc plane": 0.66, "at 7° from c": 3.1}, "electron_density_of_states_mass_mₑ": 2.1, "effective_density_of_conduction_states_at_300_K_per_cm3": 7.6e+19, "conduction_bottom_at": "zone-boundary point k = (0.5, 0.5, −0.5)", "distance_to_the_next_conduction_band_eV": 0.63, "hole_mass_mₑ": 1.1, "hole_masses_by_direction_mₑ": {"along b": 0.77, "at 23° from c": 0.99, "at 23° from the normal to the bc plane": 2.8}, "hole_density_of_states_mass_mₑ": 1.0, "effective_density_of_valence_states_at_300_K_per_cm3": 2.7e+19, "valence_top_at": "Γ", "distance_to_the_next_valence_band_eV": 0.06}, "ground_state": {"method": "r²SCAN", "program": "dft", "energy_above_hull_meV_per_atom": 5, "magnetic_order": "none"}, "notes_on_the_results": {"notes": ["The gap of these bands, 0.12 eV, is well under HSE06's with spin–orbit coupling, 0.52, but HSE06 can overstate the gaps of such compounds, so either may be the nearer.", "The remaining notes are on the crystal's structure and ground state.", "In r²SCAN, a gap as narrow as this crystal's is often half the real one, or less."]}, "run_times": {"this_property": ["r²SCAN single point with band energies, 7 runs (30 atoms, 60 k-points): from 9 s (bands at 1 k-point) to 53 s (bands at 260 k-points) on 16 vCPUs (AMD EPYC), summing to 3.5 min.", "BoltzTraP2, band interpolation and Boltzmann transport (30 atoms, 5 bands, 575 irreducible k-points): 15 s on 4 vCPUs (AMD EPYC).", "Together these used 57 vCPU-minutes."]}}